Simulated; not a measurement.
{"formula": "LaPd6Sb4", "space_group": "P-6m2", "property": "plasma frequency and Fermi velocity", "method": {"name": "r²SCAN", "program": "The DFT code and BoltzTraP2 26.3.1", "known_error": "In our tests on 28 metals, its plasma frequencies missed the measured ones by 13% in the median and were mostly too high, most of all in the magnets Fe and FeSn, at 1.7 and 2.6 times the measured."}, "notes": ["BoltzTraP2 interpolated the bands from 96 irreducible k-points. The sums over the Fermi surface are at 300 K, without spin–orbit coupling. The plasma frequency is Drude's, unscreened. All electrons are taken to have one mean free path λ, which isn't calculated. Correlations that make electrons heavier are left out."], "structure": {"cell": {"a": 7.671, "c": 4.284}, "sites": [["La", "1a", 0, 0, 0], ["Pd", "3j", 0.5394, 0.4606, 0], ["Pd", "3k", 0.2042, 0.7958, 0.5], ["Sb", "1c", "1/3", "2/3", 0], ["Sb", "3k", 0.8098, 0.1902, 0.5]], "relaxed_in": "r²SCAN", "starting_structure": "a calculated one from the Alexandria database"}, "values": {"plasma_frequency_eV": 3.53, "rms_fermi_velocity_1e5_m_per_s": 5.35, "resistivity_times_mean_free_path_1e-16_ohm_m2": 22.2, "lowest_plasma_frequency_eV": 3.04, "highest_plasma_frequency_eV": 4.33, "resistivity_times_mean_free_path_along_best_axis_1e-16_ohm_m2": 15.4, "resistivity_times_mean_free_path_along_worst_axis_1e-16_ohm_m2": 28.3}, "ground_state": {"method": "r²SCAN", "program": "dft", "energy_above_hull_meV_per_atom": 49, "magnetic_order": "none"}, "notes_on_the_results": {"notes": ["The plasma frequency is 3.04 eV in the ab plane and 4.33 along c, with a root mean square of 3.53. On their own k-mesh, these sums have 0.33 states per eV and atom at the Fermi level.", "The resistivity times λ is 28.3 × 10⁻¹⁶ Ω m² in the ab plane and 15.4 along c, with a harmonic mean of 22.2."]}, "run_times": {"this_property": ["r²SCAN single point with band energies (11 atoms, 225 k-points, bands at 42 k-points): 29 s on 4 vCPUs (AMD EPYC).", "r²SCAN single point with band energies, 2 runs (11 atoms, 225 k-points): 13 s (bands at 96 k-points) and 54 s (bands at 320 k-points) on 16 vCPUs (AMD EPYC).", "BoltzTraP2, band interpolation and Boltzmann transport, 2 runs (11 atoms, 7 bands): 4 s (96 irreducible k-points) and 5 s (42 irreducible k-points) on 4 vCPUs (Intel Xeon).", "Together these used 20 vCPU-minutes."]}}